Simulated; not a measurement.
{"formula": "Sc3Au2Ga3", "space_group": "P-62m", "property": "relaxed structure and formation energy", "method": {"name": "r²SCAN", "program": "our DFT code", "known_error": "On alloys and other crystals with few anions or none in our tests, it missed measured formation enthalpies by 0.05 eV per atom and volumes by 1.5% on average. Its competing phases and elements may have used any of our builds. Put on one zero, their energies agreed within 0.13 meV per atom in nine of ten, but about one magnetic run in fifty ended in another state."}, "notes": ["A learned potential took the relaxation's first steps, and DFT finished it. No distortion of lower symmetry was looked for, except any that an order of spins or orbitals brings, so the crystal may be unstable against one.", "The values with spin–orbit coupling rest on a further run, with no atom moved. All the others leave it out. In our tests on six compounds, our DFT code and VASP differed by 0.01 eV per atom on average in the coupling's effect on the formation energy.", "The hull is built from a list of measured and predicted phases of these elements, in the same method. Most of those were relaxed by a learned potential and then loosely by DFT, which in a few left the potential's cell as it was.", "In our tests the cohesive energies of 22 transition metals missed by 0.4 eV per atom on average, and a compound carries its elements' errors in proportion.", "The states at the Fermi level are averaged over about 0.1 eV.", "The formation energy is relative to hcp Sc (ferromagnetic in r²SCAN, unlike the real metal; the moments lower that metal by about 40 meV per Sc atom), fcc Au and α-Ga.", "Our list of phases has no other structure of this formula, so none was compared."], "structure": {"cell": {"a": 7.135, "c": 3.437}, "sites": [["Sc", "3f", 0.3911, 0, 0], ["Au", "2d", "1/3", "2/3", 0.5], ["Ga", "3g", 0.7682, 0, 0.5]], "relaxed_in": "r²SCAN", "before_relaxation": {"source": "a calculated one from the Alexandria database", "space_group": "P-62m", "cell": {"a": 7.291, "c": 3.357}, "sites": [["Sc", "3f", 0.3896, 0, 0], ["Au", "2d", "1/3", "2/3", 0.5], ["Ga", "3g", 0.7717, 0, 0.5]]}}, "values": {"formation_energy_eV_per_atom": -0.685, "energy_above_hull_meV_per_atom": 90, "cohesive_energy_eV_per_atom": 4.12, "band_gap_eV": 0.0, "states_at_fermi_level_per_eV_per_atom": 0.47, "unenhanced_sommerfeld_coefficient_mJ_per_K2_per_mol_of_atoms": 1.1, "density_g_per_cm3": 8.09, "volume_Å3_per_atom": 18.94, "magnetic_order": "none", "formation_energy_with_spin_orbit_eV_per_atom": -0.706, "band_gap_with_spin_orbit_eV": 0.0, "states_at_fermi_level_with_spin_orbit_per_eV_per_atom": 0.5, "dimensions_of_bonding": 3, "is_polar": false, "nearest_neighbours_Å": {"Sc–Au": 2.79, "Au–Ga": 2.81}, "neighbours": {"Sc": "4 Au at 2.79 Å, 6 Ga (4 at 2.98 and 2 at 3.19 Å) and 2 Sc at 3.44 Å", "Au": "6 Sc at 2.79 Å and 3 Ga at 2.81 Å", "Ga": "2 Au at 2.81 Å, 2 Ga at 2.86 Å and 6 Sc (4 at 2.98 and 2 at 3.19 Å)"}, "shortest_distances_of_other_pairs_Å": {"Au–Au": 3.44}, "lowest_mixture_of_other_formulas": [{"formula": "ScAuGa", "space_group": "Imm2", "share_of_atoms": 0.75, "formation_energy_eV_per_atom": -0.805, "structure_is_by_analogy": true}, {"formula": "ScGa", "space_group": "Cmcm", "share_of_atoms": 0.25, "formation_energy_eV_per_atom": -0.683, "structure_is_from": "the Materials Project"}], "energy_above_that_mixture_meV_per_atom": 90}, "notes_on_the_results": {"notes": ["No lower state came from starting with parallel spins."]}, "run_times": {"relaxation_and_ground_state": ["The learned potential PET-MAD, first guess at the structure, which DFT may not use (8 atoms): 9 s on 4 vCPUs (AMD EPYC).", "Our DFT code, r²SCAN single point, 5 runs (8 atoms): from 8 s (250 k-points, light settings) to 17 s (250 k-points, spin-polarised, light settings) on 4 vCPUs (Intel Xeon), summing to 74 s.", "Our DFT code, r²SCAN relaxation (8 atoms, 297 k-points, 5 steps): 21 s on 4 vCPUs (Intel Xeon).", "Our DFT code, r²SCAN relaxation (8 atoms, 686 k-points, 6 steps): 31 s on 16 vCPUs (Intel Xeon).", "Our DFT code, r²SCAN single point with band energies (8 atoms, 432 k-points, bands at 140 k-points): 38 s on 4 vCPUs (Intel Xeon).", "Our DFT code, r²SCAN single point with density of states (8 atoms, 144 k-points, 1,152-point k-mesh for the density of states): 17 s on 4 vCPUs (Intel Xeon).", "Our DFT code, r²SCAN+SOC single point with density of states (8 atoms, 144 k-points, 1,152-point k-mesh for the density of states): 37 s on 16 vCPUs (Intel Xeon).", "Together these used 29 vCPU-minutes."]}}